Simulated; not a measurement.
{"formula": "ScTiSn", "space_group": "P4/nmm", "property": "orbital make-up of the electronic states", "method": {"name": "r²SCAN, with Löwdin's projections of the states", "program": "our DFT code", "known_error": "In our tests on 61 crystals, our DFT code and VASP agreed within 0.05 eV on a centre and 1 point on a share nine times in ten, but another choice of orbitals often changes a share by 10 to 60% of itself, and typically moves a centre by 0.1 eV, or by 0.3 for an early metal's d and 0.7 for a metal's p."}, "notes": ["Our DFT code projects the states on free atoms' orbitals, made orthogonal by Löwdin's method, and our own script averages over energy, so counts and shares are approximate.", "A shell's centre is the mean energy of the middle 80% of its filled states, over all its element's atoms, and its marks are the means around their 10% and 90% points. Its count includes its share of the bonds, so a formally empty shell has one too.", "Energies are from the Fermi level, and states are counted down to −17 eV. A shell may have gaps between its marks, so its centre is a mean and needn't be a level. Weight in a distant band can pull a mark far out, and the centre too.", "Densities of states are of both spins, and are converged to about 5%, except beside narrow peaks and in dips. Those at the Fermi level are averaged over about 0.1 eV, so beside a steep edge they take in its tail.", "The rest of the states lies in shells that aren't named, such as most elements' outer s, or in no orbital, as between the atoms. Most metals' empty p shells aren't projected on, so their neighbours' counts and shares take in part of that weight.", "The d shell of Sc is wide enough to take in part of the neighbours' states, so its weight in the filled states and at the Fermi level can be too high.", "These states are calculated without spin–orbit coupling, which would split Sn 5p.", "The remaining notes are on the crystal's structure and ground state.", "r²SCAN can give a metal moments that are too large, or that the real one lacks, and can choose the wrong order."], "structure": {"origin_choice": 2, "cell": {"a": 4.12, "c": 7.644}, "sites": [["Sc", "2c", 0.25, 0.25, 0.3366], ["Ti", "2a", 0.75, 0.25, 0], ["Sn", "2c", 0.25, 0.25, 0.7319]], "relaxed_in": "r²SCAN", "starting_structure": "a calculated one from the Alexandria database"}, "values": {"filled_shells": {"Sc 3d": {"electrons_per_atom": 1.8, "centre_eV": -1.63, "lower_mark_eV": -4.9, "upper_mark_eV": -0.3}, "Ti 3d": {"electrons_per_atom": 2.9, "centre_eV": -1.43, "lower_mark_eV": -3.4, "upper_mark_eV": -0.6}, "Sn 5s": {"electrons_per_atom": 1.4, "centre_eV": -7.93, "lower_mark_eV": -8.7, "upper_mark_eV": -5.7}, "Sn 5p": {"electrons_per_atom": 3.4, "centre_eV": -2.55, "lower_mark_eV": -4.1, "upper_mark_eV": -1.2}}, "states_at_the_fermi_level_per_eV_per_atom": 0.63, "mean_states_per_eV_per_atom_in_ranges_from_the_fermi_level": {"−1.5 to 0 eV": 0.78, "−0.3 to 0 eV": 0.43, "0 to 0.3 eV": 0.9, "0 to 1.5 eV": 1.02}, "shares_at_the_fermi_level_percent": {"Sc 3d": 60, "Ti 3d": 29, "Sn 5p": 5, "the rest": 7}, "states_at_the_fermi_level_per_eV_per_atom_of_its_element": {"Sc 3d": 1.14, "Ti 3d": 0.54, "Sn 5s": 0.002, "Sn 5p": 0.086}}, "ground_state": {"method": "r²SCAN", "program": "our DFT code", "energy_above_hull_meV_per_atom": 0, "magnetic_order": "antiferromagnetic"}, "notes_on_the_results": {"notes": ["Within 1.5 eV of the Fermi level the density of states, per eV and atom and averaged over about 0.1 eV, is highest (1.46) at −0.95 eV. It stays above half of that from −1.33 to −0.63 eV. Within 1.5 eV of the Fermi level it is lowest (0.36) at −0.35 eV."]}, "run_times": {"this_property": ["Our DFT code, r²SCAN single point with density of states (12 atoms, 243 k-points, 1,280-point k-mesh for the density of states, spin-polarised): 32 s on 16 vCPUs (AMD EPYC)."]}}